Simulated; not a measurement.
{"formula": "Cd2Re2O7", "space_group": "Fd-3m", "property": "electric field gradients and quadrupole couplings", "method": {"name": "r²SCAN", "program": "dft", "known_error": "In our tests on 74 crystals, none a known magnet or with a U, 83 quadrupole couplings lay typically 10% from the measured ones, but small ones can be far off, and in four salts with nearly degenerate d orbitals Fe's Mössbauer splittings were mostly 1.6 to 3 times too large."}, "notes": ["The gradients are for atoms at rest. Vzz is the tensor's principal value of largest size. A coupling is the size of eQVzz/h, for the isotope's tabulated quadrupole moment Q (Stone, IAEA, INDC(NDS)-0833, 2021). A site's number counts its element's sites in the structure's order. The gradients are calculated with harder PAW data than usual, which can change the gradients at elements other than Re by about a tenth.", "Spin–orbit coupling is left out, which can move the gradients at and beside Re. In our tests it moved some heavy elements' by next to nothing, and Bi's in Bi₂Se₃ by over half.", "The remaining notes are on the crystal's structure and ground state.", "Without a U, r²SCAN can turn an insulating oxide or halide with moments into a metal.", "The magnetic orders were compared without spin–orbit coupling, which is strong on Re, and can change which is lowest.", "r²SCAN can give a metal moments that are too large, or that the real one lacks, and can choose the wrong order."], "caution": "Some of these results are doubtful; see the notes after them.", "values": {"sites": {"Cd": {"Vzz_1e21_V_per_m2": -18.6, "asymmetry": 0.16}, "Re": {"Vzz_1e21_V_per_m2": -10.1, "asymmetry": 0.04, "isotope": "187Re", "quadrupole_coupling_size_MHz": 472, "highest_NQR_line_MHz": 142}, "O1": {"Vzz_1e21_V_per_m2": 0.08, "asymmetry": 0.0, "isotope": "17O", "quadrupole_coupling_size_MHz": 0.049, "highest_NQR_line_MHz": 0.015}, "O2": {"Vzz_1e21_V_per_m2": 4.2, "asymmetry": 0.42, "isotope": "17O", "quadrupole_coupling_size_MHz": 2.6, "highest_NQR_line_MHz": 0.756}}}, "structure": {"origin_choice": 2, "cell": {"a": 10.232}, "sites": [["Cd", "16c", 0, 0, 0], ["Re", "16d", 0.5, 0.5, 0.5], ["O", "8a", 0.125, 0.125, 0.125], ["O", "48f", 0.4319, 0.125, 0.125]], "relaxed_in": "r²SCAN", "starting_structure": "a measured one from the Crystallography Open Database"}, "ground_state": {"method": "r²SCAN", "program": "dft", "energy_above_hull_meV_per_atom": 0, "magnetic_order": "antiferromagnetic"}, "notes_on_the_results": {"notes": ["Among the atoms of Re, Vzz lies along 4 different directions.", "By Löwdin's projections, Re's d orbitals hold 4.78 electrons, and dxy + dx²−y² − (dxz + dyz)/2 − dz² is −0.17, with z along the axis of Vzz. These counts move charge from anions to cations, so they compare only between sites with like neighbours, and to about 0.03 electron. A positive imbalance makes Vzz more positive, but uneven p orbitals, which aren't counted, often outweigh it.", "At Cd, O1 and O2, a coarser mesh of k-points may change the gradient by up to a quarter, or by 0.04 × 10²¹ V/m² where it is small.", "The gradients are those of the magnetic state, whose order, uneven filling of the orbitals or slight distortion can give a site a gradient or an asymmetry that the structure's symmetry forbids. Where it makes a site's atoms differ, the largest is given. Vzz runs from −10.1 to −9.4 at Re, from 0.00 to +0.08 at O1 and from +3.92 to +4.20 at O2. An NQR line leaves out the hyperfine field of that order, which would split it.", "The remaining notes are on the crystal's structure and ground state.", "The Re ions lie on a symmetry axis and, by a rough count from the net moment, may have their d level partly filled, and no run started from a Jahn–Teller distortion that alternates from ion to ion. So r²SCAN could have missed a gap that needs such a distortion, or an order of the orbitals or charges.", "In its magnetic order, a distortion shifts atoms by up to 0.05 Å, which is averaged out in the structure that is given."]}, "run_times": {"this_property": ["r²SCAN single point with electric field gradients, 2 runs (44 atoms, spin-polarised, 800 eV cutoff): 5.8 min (108 k-points) and 10 min (196 k-points) on 16 vCPUs (AMD EPYC).", "r²SCAN single point (44 atoms, 256 k-points, spin-polarised): 3.8 min on 16 vCPUs (AMD EPYC).", "Together these used 5.2 vCPU-hours."]}}